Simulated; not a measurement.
{"formula": "La2Pt2Ag", "space_group": "P4/mbm", "property": "relaxed structure and formation energy", "method": {"name": "r²SCAN", "program": "our DFT code", "known_error": "On alloys and other crystals with few anions or none in our tests, it missed measured formation enthalpies by 0.05 eV per atom and volumes by 1.5% on average. Its competing phases and elements may have used any of our builds. Put on one zero, their energies agreed within 0.13 meV per atom in nine of ten, but about one magnetic run in fifty ended in another state."}, "notes": ["A learned potential took the relaxation's first steps, and DFT finished it. No distortion of lower symmetry was looked for, except any that an order of spins or orbitals brings, so the crystal may be unstable against one.", "The values with spin–orbit coupling rest on a further run, with no atom moved. All the others leave it out. In our tests on six compounds, our DFT code and VASP differed by 0.01 eV per atom on average in the coupling's effect on the formation energy.", "The hull is built from a list of measured and predicted phases of these elements, in the same method. Most of those were relaxed by a learned potential and then loosely by DFT, which in a few left the potential's cell as it was.", "In our tests the cohesive energies of 22 transition metals missed by 0.4 eV per atom on average, and a compound carries its elements' errors in proportion.", "The states at the Fermi level are averaged over about 0.1 eV.", "The formation energy is relative to double hcp La, fcc Pt and fcc Ag.", "Our list of phases has no other structure of this formula, so none was compared."], "values": {"formation_energy_eV_per_atom": -1.0, "energy_above_hull_meV_per_atom": 20, "cohesive_energy_eV_per_atom": 5.42, "band_gap_eV": 0.0, "states_at_fermi_level_per_eV_per_atom": 0.69, "unenhanced_sommerfeld_coefficient_mJ_per_K2_per_mol_of_atoms": 1.62, "density_g_per_cm3": 10.63, "volume_Å3_per_atom": 24.24, "magnetic_order": "none", "formation_energy_with_spin_orbit_eV_per_atom": -0.962, "band_gap_with_spin_orbit_eV": 0.0, "states_at_fermi_level_with_spin_orbit_per_eV_per_atom": 0.67, "dimensions_of_bonding": 3, "is_polar": false, "nearest_neighbours_Å": {"La–Pt": 2.94, "Pt–Ag": 3.08}, "neighbours": {"La": "6 Pt (2 at 2.94 and 4 at 3.10 Å), 4 Ag at 3.52 Å and 3 La (1 at 3.81 and 2 at 3.90 Å)", "Pt": "6 La (2 at 2.94 and 4 at 3.10 Å), 1 Pt at 2.95 Å and 2 Ag at 3.08 Å", "Ag": "4 Pt at 3.08 Å and 8 La at 3.52 Å"}, "shortest_distances_of_other_pairs_Å": {"Ag–Ag": 3.9}, "lowest_mixture_of_other_formulas": [{"formula": "LaPtAg", "space_group": "Pnma", "share_of_atoms": 0.6, "formation_energy_eV_per_atom": -0.851, "structure_is_by_analogy": true}, {"formula": "LaPt", "space_group": "Cmcm", "share_of_atoms": 0.4, "formation_energy_eV_per_atom": -1.273, "structure_is_from": "the Materials Project"}], "energy_above_that_mixture_meV_per_atom": 20}, "structure": {"cell": {"a": 7.889, "c": 3.896}, "sites": [["La", "4g", 0.1706, 0.6706, 0], ["Pt", "4h", 0.368, 0.868, 0.5], ["Ag", "2b", 0, 0, 0.5]], "relaxed_in": "r²SCAN", "before_relaxation": {"source": "a calculated one from the Alexandria database", "space_group": "P4/mbm", "cell": {"a": 7.905, "c": 3.917}, "sites": [["La", "4g", 0.17, 0.67, 0], ["Pt", "4h", 0.3679, 0.8679, 0.5], ["Ag", "2b", 0, 0, 0.5]]}}, "notes_on_the_results": {"notes": ["The relaxed crystal is itself among the listed phases, one from Alexandria.", "No lower state came from starting with parallel or opposed spins."]}, "run_times": {"relaxation_and_ground_state": ["The learned potential PET-MAD, first guess at the structure, which DFT may not use (10 atoms): 17 s on 4 vCPUs (AMD EPYC).", "Our DFT code, r²SCAN single point, 9 runs (10 atoms): from 12 s (192 k-points, light settings) to 39 s (160 k-points, spin-polarised, light settings) on 4 vCPUs (AMD EPYC), summing to 3.3 min.", "Our DFT code, r²SCAN single point, 3 runs (20 atoms, 96 k-points, spin-polarised, light settings): 16 to 28 s each on 16 vCPUs (AMD EPYC), summing to 62 s.", "Our DFT code, r²SCAN relaxation (10 atoms, 160 k-points, 4 steps): 9 s on 16 vCPUs (AMD EPYC).", "Our DFT code, r²SCAN single point with band energies (10 atoms, 180 k-points, bands at 118 k-points): 11 s on 16 vCPUs (AMD EPYC).", "Our DFT code, r²SCAN single point with density of states (10 atoms, 108 k-points, 864-point k-mesh for the density of states): 30 s on 4 vCPUs (AMD EPYC).", "Our DFT code, r²SCAN+SOC single point with density of states (10 atoms, 108 k-points, 864-point k-mesh for the density of states): 35 s on 16 vCPUs (AMD EPYC).", "Together these used 48 vCPU-minutes."]}}